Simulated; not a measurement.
{"formula": "HgZn2Se3", "space_group": "Cc", "property": "point defect", "of": {"defect": "Se on Hg's site"}, "method": {"name": "HSE06 supercell at one k-point, with the atoms held where r²SCAN+rVV10 left them after a search in PBEsol, and corrected for its size", "program": "VASP 6.6.1, with our DFT code for the band gap and the permittivities, and pydefect 0.10.1 for the correction", "known_error": "This sort of defect wasn't checked systematically, but donors' levels deeper than 0.1 eV were 0.3 eV from measured ones on average, and anion vacancies' 0.5 eV."}, "notes": ["Charges from +4 to −2 were calculated, in a supercell of 48 atoms whose images lie 10.8 Å apart. There, at one mean-value k-point, away from Γ, VASP relaxed 29 defect structures with PBEsol, and then, with r²SCAN+rVV10, the best at each charge that the defect held. A relaxation stops, often at its first step in the second functional, once it is predicted to gain under 4 meV more in the first or 8 meV in the second, and that gain is counted. One that runs out of steps may have up to 50 meV left. The size correction (after Kumagai and Oba) uses a static permittivity of 12.6 to 13.4 by axis.", "Only the nearest neighbours are listed, so longer bonds may be left out.", "The remaining notes are on the crystal's structure and ground state.", "Without spin–orbit coupling, a narrow gap in r²SCAN+rVV10 of a compound of Sb, Te, Hg or Tl can be too wide as well as too narrow.", "With spin–orbit coupling a gap in r²SCAN+rVV10 is usually too narrow, so it needn't be nearer the real one than the gap without."], "caution": "Some of these results are doubtful; see the notes after them.", "values": {"host_band_gap_eV": 1.44, "stable_charges": [2, 1, 0], "transition_levels": [{"charges": "+2/+1", "above_valence_band_eV": 0.11, "below_conduction_band_eV": 1.32}, {"charges": "+1/0", "above_valence_band_eV": 0.35, "below_conduction_band_eV": 1.09}]}, "structure": {"cell": {"a": 7.094, "b": 12.335, "c": 7.073, "beta": 109.09}, "sites": [["Hg", "4a", 0, 0.0873, 0], ["Zn", "4a", 0.0025, 0.417, 0.0037], ["Zn", "4a", 0.0034, 0.2545, 0.5056], ["Se", "4a", 0.1055, 0.4184, 0.3698], ["Se", "4a", 0.1379, 0.2629, 0.8726], ["Se", "4a", 0.1405, 0.0947, 0.3961]], "relaxed_in": "r²SCAN+rVV10", "starting_structure": "a calculated one from the Alexandria database"}, "ground_state": {"method": "r²SCAN+rVV10", "program": "our DFT code", "energy_above_hull_meV_per_atom": 15, "magnetic_order": "none"}, "notes_on_the_results": {"notes": ["VASP then ran HSE06 on five of the defect's structures and on the perfect cell, with the atoms held. Those are the states that were stable in r²SCAN or might become so, and the hybrid hasn't tested any other charge. The valence-band top is the perfect cell's highest level, moved by r²SCAN's step from its k-point to the true top, and the gap of 1.4 eV is HSE06's by our DFT code. These values leave out spin–orbit coupling, which narrows the ground state's gap by 0.11 eV.", "As the Fermi level rises through the gap, the defect's charge goes from +2 to +1, then 0. (+2/+1) lies 0.11 eV above the valence-band top and 1.32 eV below the conduction-band bottom. (+1/0) lies 0.35 eV above the valence-band top and 1.09 eV below the conduction-band bottom. No negative state was found to be stable in the gap (though the crossing (0/−2) lies only 0.06 eV inside the conduction band).", "Counting from the valence-band top, the study from r²SCAN+rVV10's energies, in the same gap, has (+2/+1) at 0.07 eV; (+1/0) at 0.40 eV; (0/−2) at 1.37 eV.", "At a charge of +2, it has 4 Se at 2.52 to 2.72 Å, where Hg had 4 Se at 2.65 Å. At a charge of +1, with one unpaired electron and 81% of the atoms' spin on two Se, it has 3 Se at 2.52 to 2.66 Å, where Hg had 4 Se at 2.65 Å (of which 1 Se is now 3.12 Å away), and lies 0.6 Å off the site. At a charge of 0, it has 3 Se at 2.51 to 2.64 Å, where Hg had 4 Se at 2.65 Å (of which 1 Se is now 3.40 Å away), and lies 1.0 Å off the site.", "That near the valence-band top, and at so high a charge, (+2/+1) may not lie in the gap at all, given the error of the correction for the cell's size."]}, "run_times": {"this_property": ["Our DFT code, r²SCAN single point, 2 runs (12 atoms): 14 s (36 k-points) and 34 s (135 k-points) on 4 vCPUs (AMD EPYC).", "Our DFT code, r²SCAN single point with band energies (12 atoms, 100 k-points, bands at 150 k-points): 22 s on 16 vCPUs (AMD EPYC).", "Our DFT code, r²SCAN single point with band energies, 2 runs (12 atoms): 22 s (4×4×4 k-mesh, bands at 4 k-points) and 26 s (100 k-points, bands at 5 k-points) on 4 vCPUs (AMD EPYC).", "Our DFT code, HSE06 single point (12 atoms, 4×4×4 k-mesh): 2.6 min on 16 vCPUs (AMD EPYC).", "Our DFT code, r²SCAN DFPT Γ-point phonons, permittivity and Born charges with their ground state (12 atoms, 100 k-points, further k-points of its own for the field's response): 3.1 min on 16 vCPUs (AMD EPYC).", "pydefect, finite-size charge corrections, 31 runs: 2 to 3 s each on 4 vCPUs, summing to 82 s.", "Its runs, timed or not, include those on the perfect crystal, and the semilocal search for the defect's structures."]}}